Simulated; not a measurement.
{"formula": "Mg2ScO2(BO3)", "space_group": "Pbam", "property": "relaxed structure and formation energy", "method": {"name": "r²SCAN", "program": "dft", "known_error": "On oxides and halides in our tests, it missed measured formation enthalpies by 0.07 eV per atom and volumes by 1% on average. Its competing phases and elements may have used any of our builds. Put on one zero, their energies agreed within 0.13 meV per atom in nine of ten, but about one magnetic run in fifty ended in another state."}, "notes": ["A learned potential took the relaxation's first steps, and DFT finished it. No distortion of lower symmetry was looked for, except any that an order of spins or orbitals brings, so the crystal may be unstable against one.", "The hull is built from a list of measured and predicted phases of these elements, in the same method. Most of those were relaxed by a learned potential and then loosely by DFT, which in a few left the potential's cell as it was.", "In our tests the cohesive energies of 22 transition metals missed by 0.4 eV per atom on average, and a compound carries its elements' errors in proportion.", "A label such as Mg1 counts that element's sites, in the structure's order.", "Our list of phases has no other structure of this formula, so none was compared.", "The gap in r²SCAN is typically 20 to 30% too narrow, by our tests."], "structure": {"cell": {"a": 9.385, "b": 12.423, "c": 3.089}, "sites": [["Mg", "2a", 0, 0, 0], ["Mg", "2d", 0, 0.5, 0.5], ["Mg", "4g", 0.0048, 0.283, 0], ["Sc", "4h", 0.2379, 0.1184, 0.5], ["B", "4h", 0.2215, 0.8603, 0.5], ["O", "4g", 0.1026, 0.1431, 0], ["O", "4g", 0.1125, 0.5772, 0], ["O", "4h", 0.1312, 0.356, 0.5], ["O", "4h", 0.1437, 0.7651, 0.5], ["O", "4h", 0.148, 0.957, 0.5]], "relaxed_in": "r²SCAN", "before_relaxation": {"source": "a guess, made by putting other elements into another crystal's structure, and relaxing or resizing it with learned potentials", "space_group": "Pbam", "cell": {"a": 9.382, "b": 12.424, "c": 3.089}, "sites": [["Mg", "2a", 0, 0, 0], ["Mg", "2d", 0, 0.5, 0.5], ["Mg", "4g", 0.0038, 0.2832, 0], ["Sc", "4h", 0.2371, 0.1187, 0.5], ["B", "4h", 0.2221, 0.8607, 0.5], ["O", "4g", 0.1016, 0.1432, 0], ["O", "4g", 0.113, 0.5773, 0], ["O", "4h", 0.1306, 0.3564, 0.5], ["O", "4h", 0.1447, 0.7654, 0.5], ["O", "4h", 0.1486, 0.9573, 0.5]]}}, "values": {"formation_energy_eV_per_atom": -3.164, "energy_above_hull_meV_per_atom": 1, "cohesive_energy_eV_per_atom": 6.26, "band_gap_eV": 5.27, "gap_is_direct": true, "least_direct_gap_eV": 5.27, "density_g_per_cm3": 3.4, "volume_Å3_per_atom": 10.0, "magnetic_order": "none", "dimensions_of_bonding": 3, "is_polar": false, "nearest_neighbours_Å": {"B–O": 1.38, "Mg–O": 1.96, "Sc–O": 2.02}, "neighbours": {"Mg1, Mg2 and Mg3": "6 O at 1.96 to 2.17 Å [MgO₆ octahedron, uneven bonds, angles 84 to 97°]", "Sc": "6 O at 2.02 to 2.18 Å [ScO₆ octahedron, angles 82 to 101°]", "B": "3 O (1 at 1.38 and 2 at 1.39 Å)", "O1": "2 Mg at 1.96 and 2.02 Å and 2 Sc at 2.02 Å", "O2": "3 Mg (1 at 2.06 and 2 at 2.10 Å) and 2 Sc at 2.15 Å", "O3": "1 B at 1.38 Å and 3 Mg (2 at 2.15 and 1 at 2.17 Å)", "O4 and O5": "1 B at 1.39 Å, 1 Sc at 2.13 to 2.18 Å and 2 Mg at 2.14 to 2.16 Å"}, "shortest_distances_of_other_pairs_Å": {"Mg–Sc": 2.87, "Mg–Mg": 3.09, "Sc–Sc": 3.09}, "lowest_mixture_of_other_formulas": [{"formula": "MgScO(BO3)", "space_group": "Pnma", "share_of_atoms": 0.778, "formation_energy_eV_per_atom": -3.221, "structure_is_from": "OQMD"}, {"formula": "MgO", "space_group": "Fm-3m", "share_of_atoms": 0.222, "formation_energy_eV_per_atom": -2.973, "structure_is_from": "the Materials Project"}], "energy_above_that_mixture_meV_per_atom": 1}, "notes_on_the_results": {"notes": ["Through its 6 O, Mg1 shares edges with 2 Mg and 4 Sc, and corners with 2 Mg (Mg–O–Mg 124°) and 4 B. Through its 6 O, Mg2 shares edges with 6 Mg and 2 Sc, and corners with 4 Sc and 2 B. Through its 6 O, Mg3 shares edges with 4 Mg and 2 Sc, and corners with 1 Mg (Mg–O–Mg 124°), 2 Sc and 4 B. Through its 6 O, Sc shares edges with 5 Mg and 2 Sc, and corners with 4 Mg and 2 B. Through its 3 O, B shares corners with 7 Mg and 2 Sc.", "The formation energy is relative to hcp Mg, hcp Sc (ferromagnetic in r²SCAN, unlike the real metal; the moments lower that metal by about 40 meV per Sc atom), α-rhombohedral B and O₂ molecules.", "The relaxed crystal is itself among the listed phases, one built by analogy with a form of Fe₂ScBO₅.", "No moments survive from a start with parallel spins.", "The band gap is direct, at Γ. The valence bands are as high at a point near k = (0, 0, 0.1), to within 0.01 eV. Here k is in the reciprocal axes of the conventional cell."]}, "run_times": {"relaxation_and_ground_state": ["The learned potential PET-MAD, first guess at the structure, which DFT may not use (36 atoms): 13 s on 4 vCPUs (Intel Xeon).", "r²SCAN single point (36 atoms, 24 k-points, spin-polarised): 27 s on 4 vCPUs (AMD EPYC).", "r²SCAN single point (36 atoms, 108 k-points): 16 s on 16 vCPUs (AMD EPYC).", "r²SCAN relaxation (36 atoms, 24 k-points, 5 steps): 11 s on 16 vCPUs (AMD EPYC).", "r²SCAN single point with band energies (36 atoms, 24 k-points, bands at 65 k-points): 14 s on 16 vCPUs (AMD EPYC).", "r²SCAN single point with band energies, 2 runs (36 atoms, 24 k-points): 19 s (bands at 6 k-points) and 24 s (bands at 10 k-points) on 4 vCPUs (AMD EPYC).", "Together these used 16 vCPU-minutes."]}}